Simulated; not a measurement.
{"formula": "Na3Mn2Se4", "space_group": "C2/c", "property": "refractive index and optical absorption", "method": {"name": "r²SCAN+rVV10 by independent particles, moved to HSE06's gap, without excitons, local fields, phonons or spin–orbit coupling", "program": "dft", "known_error": "We have no test on magnets, and in our tests on 54 other crystals with direct gaps over 1.2 eV, it missed the refractive index measured below the gap by 3% on average."}, "notes": ["In a magnet one shift for all transitions is crude, and those within an ion's own shell, which colour many such crystals, are missing. Its magnetic order, with its orbitals, has less symmetry than the given structure, and so adds to any difference between polarisations. Domains, or warmth, would average that part out.", "HSE06 can hold up moments and open a false gap in a compound that is really a metal, as many with one d electron or a mixed valence are.", "The onsets share the error of HSE06's gap. In our tests on 44 magnetic insulators of 3d metals, HSE06 missed the measured gap, mostly an edge of absorption, by 0.7 eV on average, and was usually too wide.", "The remaining notes are on the crystal's structure and ground state.", "Without a U, the gap in r²SCAN+rVV10 of a compound with moments on an open d shell can be several times too narrow.", "r²SCAN+rVV10 can choose the wrong magnetic order, or give one to a crystal that really has none."], "caution": "The crystal's structure or ground state is in some doubt; see the notes after the results.", "structure": {"cell": {"a": 13.105, "b": 10.182, "c": 6.345, "beta": 92.75}, "sites": [["Na", "4e", 0, 0.104, 0.25], ["Na", "8f", 0.1171, 0.3714, 0.975], ["Mn", "8f", 0.206, 0.1284, 0.5815], ["Se", "8f", 0.1121, 0.332, 0.486], ["Se", "8f", 0.155, 0.0874, 0.9405]], "relaxed_in": "r²SCAN+rVV10", "starting_structure": "a calculated one from the Alexandria database"}, "values": {"refractive_index_at_long_wavelengths": 3.04, "electronic_permittivity": 9.22, "refractive_index_at_589_nm": 2.44, "refractive_index_at_589_nm_by_polarisation": {"at 17° from a": 2.09, "along b": 2.41, "at 14° from c": 2.79}, "birefringence_at_long_wavelengths": 0.933, "birefringence_at_589_nm": 0.701, "abbe_number": null, "onset_of_direct_absorption_at_1_per_μm_eV": 0.78, "onset_above_band_gap_eV": 0.03, "onset_of_direct_absorption_at_10_per_μm_eV": 0.8, "direct_absorption_at_589_nm_per_μm": 13, "efficiency_of_an_ideal_solar_cell_0.5_μm_thick_by_direct_absorption_percent": 24.2}, "ground_state": {"method": "r²SCAN+rVV10", "program": "dft", "energy_above_hull_meV_per_atom": 20, "magnetic_order": "antiferromagnetic"}, "notes_on_the_results": {"notes": ["Every transition is moved up by 0.36 eV, which makes the least direct gap 0.78 eV, as in HSE06. The band gap in HSE06 is 0.75 eV, and without phonons nothing is absorbed between the two.", "The transition across r²SCAN+rVV10's least direct gap is weak: its Kane energy 2|p|²/m is 0.16 eV, as a mean over polarisations. No transition at that point up to 3.0 eV higher has a mean Kane energy of 1 eV. But absorption is strong just above that gap, so the transition across the least direct gap doesn't describe the edge.", "Up to 8 eV, the mean ε₂, smoothed by 0.1 eV, has peaks of 11 at 0.9 eV, 2.9 at 2.2 eV and 4.8 at 4.1 eV.", "Light of 589 nm lies above the direct gap, so the index there is the real part of a complex one, which we haven't tested and which can change fast with the wavelength. The mean index doesn't rise from 656 nm to 486, where it is 2.28 and 2.20, so it has no Abbe number.", "Sunlight (AM1.5G) offers 57.5 mA/cm² above the band gap of 0.75 eV, of which a film 500 nm thick on a mirror, with no reflection at its front, absorbs 55.7. With only the radiative loss of a perfect absorber with that gap, a film's efficiency would be 24.2%.", "The remaining notes are on the crystal's structure and ground state.", "In its magnetic order, a distortion shifts atoms by up to 0.02 Å, which is averaged out in the structure that is given."]}, "run_times": {"this_property": ["HSE06 single point with band energies, 2 runs (36 atoms, 8 k-points, bands at 9 k-points, spin-polarised): 5.3 to 5.6 min each on 32 vCPUs (Intel Xeon).", "PBEsol+U single point, 2 runs (36 atoms, 4 k-points, spin-polarised): 21 to 24 s each on 4 vCPUs (Intel Xeon).", "PBEsol+U search for the lowest filling of the orbitals (36 atoms, 4 k-points, spin-polarised, light settings): 39 s on 4 vCPUs (Intel Xeon).", "r²SCAN+rVV10 single point with independent-particle optics (36 atoms, 108 k-points, 438 bands, k·p interpolation between the k-points, spin-polarised): 12 min on 16 vCPUs (Intel Xeon).", "r²SCAN+rVV10 single point with independent-particle optics (36 atoms, 108 k-points, 1 k-point for the optics, 85 empty bands, spin-polarised): 11 min on 16 vCPUs (Intel Xeon).", "Together these used 12 vCPU-hours."]}}